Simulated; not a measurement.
{"formula": "Fe2CoIr9", "space_group": "P4/mmm", "property": "plasma frequency and Fermi velocity", "method": {"name": "r²SCAN", "program": "The DFT code and BoltzTraP2 26.3.1", "known_error": "In our tests on 28 metals, its plasma frequencies missed the measured ones by 13% in the median and were mostly too high, most of all in the magnets Fe and FeSn, at 1.7 and 2.6 times the measured."}, "notes": ["BoltzTraP2 interpolated the bands from 7500 irreducible k-points. The sums over the Fermi surface are at 300 K, without spin–orbit coupling. The plasma frequency is Drude's, unscreened. All electrons are taken to have one mean free path λ, which isn't calculated. Correlations that make electrons heavier are left out.", "These are the figures of the magnetic order that is given, and can change much with that order.", "The remaining notes are on the crystal's structure and ground state.", "r²SCAN puts the magnetic metals Cr, Fe and Co too low in energy beside many of their compounds, so one that has been made can seem unstable, most of all where that element is among its competing phases.", "r²SCAN can give a metal moments that are too large, or that the real one lacks, and can choose the wrong order."], "structure": {"cell": {"a": 3.809, "c": 11.338}, "sites": [["Fe", "2g", 0, 0, 0.3333], ["Co", "1a", 0, 0, 0], ["Ir", "1c", 0.5, 0.5, 0], ["Ir", "2e", 0, 0.5, 0.5], ["Ir", "2h", 0.5, 0.5, 0.3327], ["Ir", "4i", 0, 0.5, 0.1655]], "relaxed_in": "r²SCAN", "starting_structure": "a calculated one from the Alexandria database"}, "values": {"plasma_frequency_eV": 4.55, "rms_fermi_velocity_1e5_m_per_s": 3.69, "resistivity_times_mean_free_path_1e-16_ohm_m2": 9.72, "lowest_plasma_frequency_eV": 3.98, "highest_plasma_frequency_eV": 4.81, "resistivity_times_mean_free_path_along_best_axis_1e-16_ohm_m2": 8.96, "resistivity_times_mean_free_path_along_worst_axis_1e-16_ohm_m2": 11.7}, "ground_state": {"method": "r²SCAN", "program": "dft", "energy_above_hull_meV_per_atom": 43, "magnetic_order": "antiferromagnetic"}, "notes_on_the_results": {"notes": ["The plasma frequency is 4.81 eV in the ab plane and 3.98 along c, with a root mean square of 4.55. On their own k-mesh, these sums have 0.80 states per eV and atom at the Fermi level.", "The resistivity times λ is 8.96 × 10⁻¹⁶ Ω m² in the ab plane and 11.7 along c, with a harmonic mean of 9.72."]}, "run_times": {"this_property": ["r²SCAN single point with band energies, 65 runs (24 atoms, 294 k-points, spin-polarised): from 42 s (bands at 32 k-points) to 2.8 min (bands at 242 k-points) on 16 vCPUs, summing to 2.0 h.", "BoltzTraP2, band interpolation and Boltzmann transport, 6 runs (24 atoms, 48 bands): from 4 s (32 irreducible k-points) to 83 s (2,763 irreducible k-points) on 4 vCPUs (AMD EPYC), summing to 2.2 min.", "BoltzTraP2, band interpolation and Boltzmann transport (24 atoms, 48 bands, 7,500 irreducible k-points): 5.8 min on 32 vCPUs (Intel Xeon).", "Together these used 35 vCPU-hours."]}}